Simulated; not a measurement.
{"formula": "Mg2FePd9", "space_group": "P4/mmm", "property": "Bader charges", "method": {"name": "r²SCAN, with Bader's analysis of the density", "program": "our DFT code", "known_error": "In our tests on over 100 crystals, our DFT code's and VASP's mean charges of an element differed by 0.01 e in the median, and by about 0.3 e at most, in perchlorates, where our DFT code's match a calculation with all the electrons."}, "notes": ["Sites are numbered by element in the order of the structure's list, and are given only where an element's atoms differ by 0.05 e or more.", "A Bader charge is not an oxidation state: in a salt it's usually smaller, and in an alloy it also counts how the atoms share the space.", "Our own script averages the atoms' charges, and gives any maximum of the density on a bond between two like atoms of a non-metal or metalloid to those atoms.", "Electrons between the atoms, as in an electride, count as an atom's unless the density has a maximum there.", "The remaining notes are on the crystal's structure and ground state.", "r²SCAN puts the magnetic metals Cr, Fe and Co too low in energy beside many of their compounds, so one that has been made can seem unstable, most of all where that element is among its competing phases.", "r²SCAN can give a metal moments that are too large, or that the real one lacks, and can choose the wrong order."], "caution": "The crystal's structure or ground state is in some doubt; see the notes after the results.", "values": {"mean_charges_e": {"Mg": 1.62, "Fe": 0.86, "Pd": -0.46}, "charges_of_unlike_sites_e": {"Pd1": -0.24, "Pd2": -0.54, "Pd3": -0.57, "Pd4": -0.41}, "mean_basin_volumes_Å3": {"Mg": 5.4, "Fe": 10.7, "Pd": 17.5}}, "structure": {"cell": {"a": 3.912, "c": 11.696}, "sites": [["Mg", "2g", 0, 0, 0.3317], ["Fe", "1a", 0, 0, 0], ["Pd", "1c", 0.5, 0.5, 0], ["Pd", "2e", 0, 0.5, 0.5], ["Pd", "2h", 0.5, 0.5, 0.3293], ["Pd", "4i", 0, 0.5, 0.1595]], "relaxed_in": "r²SCAN", "starting_structure": "a calculated one from the Alexandria database"}, "ground_state": {"method": "r²SCAN", "program": "our DFT code", "energy_above_hull_meV_per_atom": 11, "magnetic_order": "ferromagnetic", "kind_of_order_is_decided_in_this_method": false}, "notes_on_the_results": {"notes": ["The remaining notes are on the crystal's structure and ground state.", "The magnetic order is undecided, since the lowest states are too close to rank with confidence."]}, "run_times": {"this_property": ["Our DFT code, r²SCAN single point with Bader charges (12 atoms, 648 k-points, spin-polarised): 33 s on 16 vCPUs (AMD EPYC)."]}}